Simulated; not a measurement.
{"formula": "Cs2KTaPo4", "space_group": "I-42m", "property": "spin–orbit splittings at the band edges", "method": {"name": "r²SCAN with spin–orbit coupling", "program": "dft", "known_error": "In our tests on 11 semiconductors with no atom heavier than tellurium, r²SCAN's split-off energies were typically 5% under the measured ones (in Carrier and Wei, arXiv:cond-mat/0403409), while its gaps are usually too narrow, and its spin splittings have had only one test against measurement (Sakano et al., arXiv:1205.3005)."}, "notes": ["The bands, and so the gap, were made self-consistent with spin–orbit coupling, with no atom moved.", "Coordinates of k are in the reciprocal axes of the conventional cell.", "The remaining notes are on the crystal's structure and ground state.", "One compound that might be among its lowest competing phases, Ta₂₁Po₁₃ (structure by analogy, space group P6mm, with 136 atoms in its primitive cell), went uncalculated, so the energy above the hull may be too low.", "Nearly all the compounds of Po from which the hull is built are copies of like elements' compounds, so a missing competing phase is likelier than usual.", "Without spin–orbit coupling, the gap in r²SCAN+rVV10 of a compound of Pb, Bi or Po can be far wider than the real one, as it is in PbTe and Bi₂Te₃.", "With spin–orbit coupling a gap in r²SCAN+rVV10 is usually too narrow, so it needn't be nearer the real one than the gap without."], "values": {"r²SCAN_gap_without_the_coupling_eV": 1.4, "r²SCAN_gap_with_the_coupling_eV": 0.97, "valence_top_at": "near k = (0.98, 0.01, 0)", "conduction_bottom_at": "near k = (0.98, 0.01, 0)", "valence_spin_splitting_meV": 4, "valence_spin_splitting_coefficient_α_eV_Å": 0.16, "conduction_spin_splitting_meV": 5, "conduction_spin_splitting_coefficient_α_eV_Å": 0.18}, "structure": {"cell": {"a": 9.271, "c": 8.53}, "sites": [["Cs", "4c", 0, 0.5, 0], ["K", "2a", 0, 0, 0], ["Ta", "2b", 0, 0, 0.5], ["Po", "8i", 0.1688, 0.1688, 0.3166]], "relaxed_in": "r²SCAN+rVV10", "starting_structure": "a guess, made by putting other elements into another crystal's structure, with its cell estimated from like compounds, by learned potentials and a fit to DFT's volumes"}, "ground_state": {"method": "r²SCAN+rVV10", "program": "dft", "energy_above_hull_meV_per_atom": 20, "magnetic_order": "none"}, "notes_on_the_results": {"notes": ["Without the coupling, the valence edge at the zone-boundary point k = (1, 0, 0) has three levels within 154 meV. With it, the second pair of levels there lies 51 meV lower than the first, and the third 1.11 eV lower. The closest fit to one threefold level has a split-off energy of 1.08 eV. That doesn't count as a value, since without the coupling another level lies 964 meV lower, and the coupling here may be strong enough to mingle the two.", "Without the coupling, the conduction edge isn't a threefold level that lies clear of the other bands, so it gets no split-off energy.", "Spins at the valence edge: the band's two branches lie 3.6 meV apart. The edge lies 0.011 Å⁻¹ from the zone-boundary point k = (1, 0, 0), where time reversal makes them meet, and under 1 meV higher than the band there. Near that point they part by 2αk, with a linear coefficient α of 0.16 eV Å across [0 0 1] and next to nothing along it. The two branches carry next to no spin. What they have is about 6% of a full spin, and its share on one axis, 50%, doesn't count.", "Spins at the conduction edge: the band's two branches lie 5.1 meV apart. The edge lies 0.014 Å⁻¹ from the zone-boundary point k = (1, 0, 0), where time reversal makes them meet, and 1.3 meV lower than the band there. Near that point they part by 2αk, with a linear coefficient α of 0.18 eV Å across [0 0 1] and next to nothing along it. The spins turn the opposite way to k as k goes round the point, in Dresselhaus's pattern. Their component along any one axis makes up at most 50% of their squared length, with each direction of k weighted by its splitting squared. Rashba's pattern makes up 0% of the spins' squared length, with the same weights."]}, "run_times": {"this_property": ["r²SCAN single point, 2 runs (8 atoms): 10 s (3×3×3 k-mesh) and 19 s (5×5×5 k-mesh) on 4 vCPUs (Intel Xeon).", "r²SCAN single point with band energies, 2 runs (8 atoms, 3×3×3 k-mesh): 24 s (bands at 3 k-points) and 36 s (bands at 37 k-points) on 4 vCPUs (Intel Xeon).", "r²SCAN+SOC single point with band energies (8 atoms, 3×3×3 k-mesh, with a search for the band edges over many further k-points): 3.5 min on 16 vCPUs (Intel Xeon).", "Together these used 61 vCPU-minutes."]}}